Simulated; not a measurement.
{"formula": "CaCu2Al2", "space_group": "I4/mmm", "property": "orbital make-up of the electronic states", "method": {"name": "r²SCAN, with Löwdin's projections of the states", "program": "our DFT code", "known_error": "In our tests on 61 crystals, our DFT code and VASP agreed within 0.05 eV on a centre and 1 point on a share nine times in ten, but another choice of orbitals often changes a share by 10 to 60% of itself, and typically moves a centre by 0.1 eV, or by 0.3 for an early metal's d and 0.7 for a metal's p."}, "notes": ["Our DFT code projects the states on free atoms' orbitals, made orthogonal by Löwdin's method, and our own script averages over energy, so counts and shares are approximate.", "A shell's centre is the mean energy of the middle 80% of its filled states, over all its element's atoms, and its marks are the means around their 10% and 90% points. Its count includes its share of the bonds, so a formally empty shell has one too.", "Energies are from the Fermi level, and states are counted down to −12 eV, or −17 for Al 3p. A shell may have gaps between its marks, so its centre is a mean and needn't be a level. Weight in a distant band can pull a mark far out, and the centre too.", "Densities of states are of both spins, and are converged to about 5%, except beside narrow peaks and in dips. Those at the Fermi level are averaged over about 0.1 eV, so beside a steep edge they take in its tail.", "The rest of the states lies in shells that aren't named, such as most elements' outer s, or in no orbital, as between the atoms. Most metals' empty p shells aren't projected on, so their neighbours' counts and shares take in part of that weight.", "The empty d shell of Ca is projected on for the shares, and not for the counts.", "The d shell of Ca is wide enough to take in part of the neighbours' states, so its weight at the Fermi level can be too high."], "values": {"filled_shells": {"Cu 3d": {"electrons_per_atom": 9.7, "centre_eV": -3.49, "lower_mark_eV": -4.2, "upper_mark_eV": -2.8}, "Al 3p": {"electrons_per_atom": 2.7, "centre_eV": -2.58, "lower_mark_eV": -5.8, "upper_mark_eV": -0.4}}, "states_at_the_fermi_level_per_eV_per_atom": 0.46, "mean_states_per_eV_per_atom_in_ranges_from_the_fermi_level": {"−1.5 to 0 eV": 0.45, "−0.3 to 0 eV": 0.43, "0 to 0.3 eV": 0.46, "0 to 1.5 eV": 0.37}, "shares_at_the_fermi_level_percent": {"Al 3p": 51, "Ca 3d": 23, "Cu 3d": 9, "the rest": 18}, "states_at_the_fermi_level_per_eV_per_atom_of_its_element": {"Ca 3d": 0.53, "Cu 3d": 0.099, "Al 3p": 0.59}}, "structure": {"cell": {"a": 4.316, "c": 9.797}, "sites": [["Ca", "2a", 0, 0, 0], ["Cu", "4d", 0, 0.5, 0.25], ["Al", "4e", 0, 0, 0.3641]], "relaxed_in": "r²SCAN", "starting_structure": "a calculated one from the Alexandria database"}, "ground_state": {"method": "r²SCAN", "program": "our DFT code", "energy_above_hull_meV_per_atom": 109, "magnetic_order": "none"}, "notes_on_the_results": {"notes": ["Within 1.5 eV of the Fermi level the density of states, per eV and atom and averaged over about 0.1 eV, is highest (0.50) at −0.80 eV. Within 1.5 eV of the Fermi level it is lowest (0.28) at the upper end of that range.", "The remaining notes are on the crystal's structure and ground state.", "Another structure of this formula, one from Alexandria in space group I4/mmm too but with its atoms arranged differently, lies 64 meV per atom below the crystal."]}, "run_times": {"this_property": ["Our DFT code, r²SCAN single point with density of states, 2 runs (5 atoms, 9×9×9 k-mesh, 17×17×17 k-mesh for the density of states): 15 to 42 s each on 4 vCPUs.", "Of these, the runs added for the analysis of the shells (methods run: r²SCAN) used 60 vCPU-seconds.", "Of these, the runs added for the analysis of the Fermi level (methods run: r²SCAN) used 2.8 vCPU-minutes.", "A calculation may also rest on runs that weren't added for it."]}}